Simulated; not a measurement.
{"formula": "HfZrRhPd", "space_group": "F-43m", "property": "orbital make-up of the electronic states", "method": {"name": "r²SCAN, with Löwdin's projections of the states", "program": "our DFT code", "known_error": "In our tests on 61 crystals, our DFT code and VASP agreed within 0.05 eV on a centre and 1 point on a share nine times in ten, but another choice of orbitals often changes a share by 10 to 60% of itself, and typically moves a centre by 0.1 eV, or by 0.3 for an early metal's d and 0.7 for a metal's p."}, "notes": ["Our DFT code projects the states on free atoms' orbitals, made orthogonal by Löwdin's method, and our own script averages over energy, so counts and shares are approximate.", "A shell's centre is the mean energy of the middle 80% of its filled states, over all its element's atoms, and its marks are the means around their 10% and 90% points. Its count includes its share of the bonds, so a formally empty shell has one too.", "Energies are from the Fermi level, and states are counted down to −12 eV, or −17 for Hf 5d and Zr 4d. A shell may have gaps between its marks, so its centre is a mean and needn't be a level. Weight in a distant band can pull a mark far out, and the centre too.", "Densities of states are of both spins, and are converged to about 5%, except beside narrow peaks and in dips. Those at the Fermi level are averaged over about 0.1 eV, so beside a steep edge they take in its tail.", "The rest of the states lies in shells that aren't named, such as most elements' outer s, or in no orbital, as between the atoms. Most metals' empty p shells aren't projected on, so their neighbours' counts and shares take in part of that weight.", "These states are calculated without spin–orbit coupling, which would split Hf 5d."], "values": {"filled_shells": {"Hf 5d": {"electrons_per_atom": 2.8, "centre_eV": -2.93, "lower_mark_eV": -4.9, "upper_mark_eV": -0.4}, "Zr 4d": {"electrons_per_atom": 2.9, "centre_eV": -2.8, "lower_mark_eV": -5.1, "upper_mark_eV": -0.3}, "Rh 4d": {"electrons_per_atom": 8.3, "centre_eV": -3.21, "lower_mark_eV": -4.7, "upper_mark_eV": -1.7}, "Pd 4d": {"electrons_per_atom": 9.2, "centre_eV": -4.09, "lower_mark_eV": -5.0, "upper_mark_eV": -2.2}}, "states_at_the_fermi_level_per_eV_per_atom": 0.83, "mean_states_per_eV_per_atom_in_ranges_from_the_fermi_level": {"−1.5 to 0 eV": 0.58, "−0.3 to 0 eV": 0.82, "0 to 0.3 eV": 0.98, "0 to 1.5 eV": 1.16}, "shares_at_the_fermi_level_percent": {"Zr 4d": 33, "Hf 5d": 27, "Rh 4d": 16, "Pd 4d": 9, "the rest": 15}, "states_at_the_fermi_level_per_eV_per_atom_of_its_element": {"Hf 5d": 0.9, "Zr 4d": 1.08, "Rh 4d": 0.52, "Pd 4d": 0.31}}, "structure": {"cell": {"a": 6.591}, "sites": [["Hf", "4a", 0, 0, 0], ["Zr", "4b", 0.5, 0.5, 0.5], ["Rh", "4c", 0.25, 0.25, 0.25], ["Pd", "4d", 0.75, 0.75, 0.75]], "relaxed_in": "r²SCAN", "starting_structure": "a calculated one from the Alexandria database"}, "ground_state": {"method": "r²SCAN", "program": "our DFT code", "energy_above_hull_meV_per_atom": 103, "magnetic_order": "none"}, "notes_on_the_results": {"notes": ["Within 1.5 eV of the Fermi level the density of states, per eV and atom and averaged over about 0.1 eV, is highest (1.53) at +1.10 eV. Within 1.5 eV of the Fermi level it is lowest (0.30) at −1.40 eV."]}, "run_times": {"this_property": ["Our DFT code, r²SCAN single point with density of states (4 atoms, 9×9×9 k-mesh, 17×17×17 k-mesh for the density of states): 34 s on 4 vCPUs (Intel Xeon)."]}}